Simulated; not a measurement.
{"reaction": "Al(OMe)3 + NH3 → Al(NH2)(OMe)2 + MeOH", "what": "Exchange of OMe in trimethoxoaluminium with NH3, in the gas", "ligands": {"OMe": "methoxo", "NH2": "amido"}, "about": "Each species is calculated as one uncharged molecule in vacuum, in its lowest form found, whatever its form in a real solid, liquid or vapour. Molecules are chosen to fill series, and some have never been made.", "series": ["Exchange of OMe in M(OMe)3 with NH3, in the gas", "Exchange of X in AlX3 with NH3, in the gas", "Exchange of OMe in Al(OMe)3 with a co-reactant, in the gas"], "method": {"program": "The DFT code, in Gaussian basis sets, with all electrons and scalar relativity (X2C).", "structures": "Shapes, conformers and spins were searched with the learned potential OrbMol-v2. The lowest few of each spin were then relaxed in PBE0-D3(BJ), which also gave the harmonic vibrations. That used x2c-TZVPPall on C and H, and the energies' basis on other atoms.", "energies": "Single points on those structures, each with a search for lower electronic states, in x2c-TZVPPall (quadruple zeta from K on) with added diffuse functions, and with no counterpoise correction. Open shells are unrestricted, and so is a singlet where that lowers it. Each species has the spin that is lowest in ωB97M-V, which is the main method. ωB97M(2) is a double hybrid.", "CCSD(T)": "On restricted Hartree–Fock orbitals, in x2c-TZVPPall, plus MP2's change on going to x2c-QZVPPall with added diffuse functions. Hf to Hg instead have cc-pwCVTZ-PP and cc-pwCVQZ-PP, with core potentials. The valence is correlated, with any shells just under it, and the rest is frozen. It isn't extrapolated to a complete basis.", "thermal_terms": "An ideal gas at 1 bar, of rigid rotors with PBE0-D3(BJ)'s unscaled harmonic vibrations. The entropy of modes under about 100 cm⁻¹ is damped by Grimme's formula. Only one conformer counts, so entropies and free energies of floppy molecules are rough. All the methods share these terms, and the spin–orbit shift.", "charges_and_bond_orders": "Intrinsic charges and spin populations come from the DFT code's own form of intrinsic atomic orbitals, and bond orders are Wiberg–Mayer indices in similar orbitals.", "spin_orbit_coupling": "Only degenerate radicals' first-order lowering is counted, from their PBE0 orbitals, or for a free atom from the DFT code's built-in PBE atom."}, "check_against_measurements": "This reaction counts as unchecked, as the check had too few cases like it. On 30 measured exchange enthalpies (nearly all the mean, per ligand, of replacing all of a centre's halides, methyls or hydrides with HF or water), ωB97M-V is off by a mean of 5 kJ/mol (11%), and passes the marks that were set beforehand.", "check_of_the_search": "Of 139 random reactions that were searched again, with 2.5 times the effort and other random starts, 0 of 263 species and 2 of 32 saddles came out over 4 kJ/mol lower. The largest fall in a barrier was 41 kJ/mol (13%). The reaction enthalpies moved by a mean of 0.1 kJ/mol (0.04%). That leaves out 1 whose repeat hadn't ended.", "products_less_reactants": {"enthalpy_at_298_K_kJ_per_mol": {"ωB97M-V": 41.8, "PBE0-D3(BJ)": 39.9, "r²SCAN-D4": 43.7, "ωB97M(2)": 42.5, "CCSD(T)": 43.8}, "agreement": "The 5 values agree on its sign. They span 4 kJ/mol, or 9% of ωB97M-V's.", "its_parts_kJ_per_mol": {"ωB97M-V electronic energy": 43.4, "spin–orbit shift": 0.0, "PBE0-D3(BJ) zero-point energy": 0.3, "heating to 298 K": -1.9}, "PBE0-D3(BJ)_entropy_at_298_K_J_per_mol_K": 27, "ωB97M-V_Gibbs_energy_at_1_bar_kJ_per_mol": {"298 K": 34, "500 K": 27, "700 K": 19}, "D3(BJ)_dispersion's_part_of_PBE0's_value_kJ_per_mol": 0.8}, "barrier": {"path": "One step, in the reactant's spin, in which one molecule of the co-reactant binds to the centre, and passes a hydrogen to the leaving ligand's donor atom. No other mechanism was searched, and one may be faster. Any complex of the two reactants isn't calculated here. Where a Lewis acid meets a base such as NH3 or H2O, the barrier from their complex can be higher by 100 kJ/mol or more.", "search": "It's the lowest found in 32 tries with the learned potential OrbMol-v2, refined in PBE0-D3(BJ). Only the potential's own saddle, which lies close by, was followed downhill to both sides.", "check_against_measurements": "This kind of step is unchecked, as the check had no such case. A check on 9 measured activation energies (of β-hydride elimination from alkyls of B, Al and Ga, and of the decay of SiH4, Si2H6 and GeH4) missed its marks, as only 5 gave a saddle in PBE0. With ωB97M-V added for such saddles, 9 of the same cases give one, and ωB97M-V is off by a mean of 10 kJ/mol (6.3%), and most on Si2H6, whose saddle lies under its products. Its changes between like molecules are 83% off, and too few are clear for a verdict.", "notes": ["The saddle lies below the separate reactants, which first bind to each other.", "In enthalpy the saddle lies below the separate products, so parting those takes more than this barrier."], "from_the_separate_reactants_to_the_saddle_without_tunnelling": {"enthalpy_at_298_K_kJ_per_mol": {"ωB97M-V": -30.5, "PBE0-D3(BJ)": -41.2, "r²SCAN-D4": -42.5, "ωB97M(2)": -27.8, "CCSD(T)": -28.2}, "agreement": "The 5 values agree on its sign. They span 15 kJ/mol, or 48% of ωB97M-V's.", "its_parts_kJ_per_mol": {"ωB97M-V electronic energy": -23.8, "spin–orbit shift": 0.0, "PBE0-D3(BJ) zero-point energy": -1.8, "heating to 298 K": -4.8}, "PBE0-D3(BJ)_entropy_at_298_K_J_per_mol_K": -142, "ωB97M-V_Gibbs_energy_at_1_bar_kJ_per_mol": {"298 K": 12, "500 K": 42, "700 K": 71}, "D3(BJ)_dispersion's_part_of_PBE0's_value_kJ_per_mol": -9.6}, "saddle_in_PBE0-D3(BJ)": {"imaginary_wavenumber_cm⁻¹": 922, "breaking": [{"bond": "N–H", "length_Å": 1.411, "order": 0.36}, {"bond": "Al–O", "length_Å": 1.881, "order": 0.4}], "forming": [{"bond": "O–H", "length_Å": 1.143, "order": 0.47}, {"bond": "Al–N", "length_Å": 1.898, "order": 0.55}], "moving_hydrogen's_intrinsic_charge_e": 0.36, "centre's_intrinsic_charge_e": 1.42, "atoms_Å": "Al 0.000 0.000 0.000; C 1.287 -0.531 -2.478; O 0.579 0.252 -1.573; H 0.627 -1.215 -3.027; H 1.781 0.109 -3.217; H 2.064 -1.135 -1.993; C -0.636 2.704 0.557; O -0.559 1.347 0.867; H -0.247 2.929 -0.443; H -0.063 3.295 1.281; H -1.675 3.049 0.598; C 1.773 -0.582 2.312; O 1.184 -0.976 1.088; H 2.630 0.058 2.100; H 2.121 -1.464 2.852; H 1.067 -0.025 2.932; N -1.002 -1.563 0.395; H 0.226 -1.600 1.088; H -1.843 -1.462 0.946; H -1.163 -2.281 -0.296"}}, "rates": {"method": "Transition-state theory for this one path, with no tunnelling or recrossing, for a free precursor molecule in 100 Pa of the co-reactant. It's capped where the step or its reverse would outrun the collisions of hard spheres 5 Å across. Where the two bind by over about 90 kJ/mol, most of the precursor can be held as their complex, and reacts more slowly than this. It's the forward rate alone, in the high-pressure limit, so a small molecule at a reactor's pressure can be far slower, and a surface far faster. The rates aren't checked against measurements, and an error of 10 kJ/mol changes one 8-fold at 300 °C. The methods share their entropies, whose error can be tenfold too, and isn't in the spread.", "200 °C": {"log10_of_the_rate_per_s": {"ωB97M-V": 3.8, "PBE0-D3(BJ)": 4.0, "r²SCAN-D4": 3.6, "ωB97M(2)": 3.7, "CCSD(T)": 3.6}, "spread_across_methods_in_powers_of_ten": 0.4, "in_ωB97M-V": {"set_by": "the products' parting", "ΔH_kJ_per_mol": 42, "log10_of_the_prefactor_of_exp(−ΔH/RT)_per_s": 8.4}}, "300 °C": {"log10_of_the_rate_per_s": {"ωB97M-V": 4.6, "PBE0-D3(BJ)": 4.8, "r²SCAN-D4": 4.5, "ωB97M(2)": 4.6, "CCSD(T)": 4.4}, "spread_across_methods_in_powers_of_ten": 0.4, "in_ωB97M-V": {"set_by": "the products' parting", "ΔH_kJ_per_mol": 42, "log10_of_the_prefactor_of_exp(−ΔH/RT)_per_s": 8.5}}, "400 °C": {"log10_of_the_rate_per_s": {"ωB97M-V": 4.9, "PBE0-D3(BJ)": 5.4, "r²SCAN-D4": 5.1, "ωB97M(2)": 4.7, "CCSD(T)": 4.8}, "spread_across_methods_in_powers_of_ten": 0.6, "in_ωB97M-V": {"set_by": "the saddle", "ΔH_kJ_per_mol": -28, "log10_of_the_prefactor_of_exp(−ΔH/RT)_per_s": 2.7}}}, "species": [{"species": "Al(OMe)3", "name": "trimethoxoaluminium", "formula": "C3H9AlO3", "spin": "singlet", "starts_relaxed": {"by the learned potential": 32, "by DFT, until clearly higher": 1}, "in_PBE0-D3(BJ)": {"bonds_to_the_centre": [{"ligand": "OMe", "count": 3, "distances_Å": {"Al–O": 1.678}, "bond_order": 0.78, "relaxed_force_constant_N_per_m": 415, "ligand's_intrinsic_charge_e": -0.5}], "angles_degrees": {"O–Al–O": [120]}, "centre's_charge_e": {"intrinsic": 1.5, "Bader": 2.52}, "dipole_moment_D": 0.0, "highest_filled_level_eV": -7.93, "orbital_gap_eV": 7.35, "zero_point_energy_kJ_per_mol": 332.8, "entropy_at_298_K_J_per_mol_K": 425, "strongest_harmonic_infrared_bands_[cm⁻¹,km/mol]": [[807, 199], [1178, 355], [1231, 687], [3010, 262], [3079, 233]], "atoms_Å": "Al 0.000 0.000 0.000; C 0.391 -1.110 -2.571; O -0.105 -0.164 -1.667; H -0.436 -1.577 -3.115; H 1.042 -0.623 -3.303; H 0.964 -1.902 -2.077; C -1.494 2.382 0.299; O -0.738 1.299 0.763; H -1.625 2.366 -0.788; H -1.005 3.323 0.569; H -2.485 2.373 0.762; C 1.104 -1.271 2.272; O 0.843 -1.135 0.904; H 2.183 -1.274 2.448; H 0.701 -2.220 2.637; H 0.663 -0.462 2.865"}}, {"species": "NH3", "name": "ammonia", "formula": "H3N", "smiles": "N", "spin": "singlet"}, {"species": "Al(NH2)(OMe)2", "name": "amidodimethoxoaluminium", "formula": "C2H8AlNO2", "spin": "singlet", "starts_relaxed": {"by the learned potential": 32, "by DFT, until clearly higher": 3}, "in_PBE0-D3(BJ)": {"bonds_to_the_centre": [{"ligand": "NH2", "count": 1, "distances_Å": {"Al–N": 1.759}, "bond_order": 0.9, "relaxed_force_constant_N_per_m": 407, "ligand's_intrinsic_charge_e": -0.42}, {"ligand": "OMe", "count": 2, "distances_Å": {"Al–O": 1.681}, "bond_order": 0.78, "relaxed_force_constant_N_per_m": 412, "ligand's_intrinsic_charge_e": -0.51}], "angles_degrees": {"N–Al–O": [119, 123], "O–Al–O": [119]}, "centre's_charge_e": {"intrinsic": 1.43, "Bader": 2.5}, "dipole_moment_D": 1.25, "highest_filled_level_eV": -7.32, "orbital_gap_eV": 6.75, "zero_point_energy_kJ_per_mol": 288.5, "entropy_at_298_K_J_per_mol_K": 406, "strongest_harmonic_infrared_bands_[cm⁻¹,km/mol]": [[813, 148], [874, 137], [1179, 201], [1229, 226], [1238, 269]], "atoms_Å": "Al 0.000 0.000 0.000; N 0.382 1.713 -0.112; H 0.254 2.370 0.638; H 0.761 2.175 -0.920; C -1.002 -1.882 1.847; O -0.612 -0.600 1.446; H -0.878 -2.625 1.052; H -2.055 -1.878 2.146; H -0.410 -2.203 2.709; C 0.675 -0.962 -2.600; O 0.221 -1.064 -1.286; H 0.896 0.072 -2.895; H -0.080 -1.351 -3.291; H 1.588 -1.550 -2.734"}}, {"species": "MeOH", "name": "methanol", "formula": "CH4O", "smiles": "CO", "spin": "singlet"}], "run_times": ["search over shapes, conformers and spins, with the learned potential OrbMol-v2, 4 runs (4 to 16 atoms): 11 to 104 s each on 4 vCPUs (AMD EPYC).", "PBE0-D3(BJ) relaxations and vibrations, in the DFT code (16 atoms): 43 s on 8 vCPUs (AMD EPYC).", "single points in four functionals, with PBE0's charges and bond orders, in the DFT code, 2 runs (16 to 20 atoms): 41 to 50 s each on 8 vCPUs (AMD EPYC).", "PBE0-D3(BJ) relaxations and vibrations, in the DFT code, 3 runs (4 to 14 atoms): 7 to 95 s each on 4 vCPUs (AMD EPYC).", "single points in four functionals, with PBE0's charges and bond orders, in the DFT code, 3 runs (4 to 14 atoms): 15 to 76 s each on 4 vCPUs (AMD EPYC).", "CCSD(T) in a triple-zeta basis, and MP2 in a quadruple-zeta one, in the DFT code, 3 runs (14 to 20 atoms): 35 to 233 s each on 16 vCPUs (AMD EPYC).", "CCSD(T) in a triple-zeta basis, and MP2 in a quadruple-zeta one, in the DFT code, 2 runs (4 to 6 atoms): 3 to 5 s each on 4 vCPUs (AMD EPYC).", "search for the saddle point, with the learned potential OrbMol-v2 (20 atoms): 485 s on 4 vCPUs (AMD EPYC).", "PBE0-D3(BJ) saddle search and vibrations, in the DFT code (20 atoms): 50 s on 8 vCPUs (AMD EPYC)."]}